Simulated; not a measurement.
{"fragment": "(CH3)2NNH2", "formula": "C2H8N2", "covered_by": "PhMe*, 2 in the cell, or 1.1 a nm²", "abbreviations": {"PhMe": "toluene, C7H8"}, "face": "Mo(110)", "about": "Part of a network of reactions for the thermal atomic layer deposition of Mo on itself. The slab was cut from the crystal at rev-vdW-DF2's lattice (a = 3.149 Å), and is 6.7 Å thick, with its lowest 50% of atoms held. In rev-vdW-DF2's tests of this slab with Cl, CO and an adatom, a finer k-mesh than the energies' moved an energy of adsorption by up to 0.03 eV (1.5%), a wider cell (where the site was the same) by 0.02 eV (0.8%), and more held layers by 0.02 eV (0.9%), where the percentages are of those energies' mean size. ", "method": "Plane-wave PAW DFT in our DFT code. rev-vdW-DF2 made the structures and vibrations, from starts that learned potentials proposed, and r²SCAN+rVV10, optB88-vdW and RPBE are single points on those structures. optB88-vdW is close kin to rev-vdW-DF2, so their agreement shows little. RPBE has no dispersion, so it binds large fragments too weakly, to the slab and to each other. A star marks what is adsorbed. Energies are electronic, with no zero-point energy unless they say so. PET-MAD ran with D3 dispersion. The slab is Mo100, with its lowest 50 atoms held, in a cell of 1.75 nm² by 25 Å, with a dipole correction. Its k-mesh is 2×2 shifted for structures and 3×3 for energies, which are extrapolated from a Gaussian smearing of 0.2 eV. Each energy had a search for lower electronic states. rev-vdW-DF2's also tested for a magnet, and the other methods have spin only where it found one. In a bond or a structure the slab's atoms are marked (s) and the layer's (l), and z is from the slab's highest atom under the layer alone. Atoms count as bonded within 1.22 times the sum of their covalent radii plus 0.1 Å, and hollows of different stacking aren't told apart. Wavenumbers are with the slab held still, so by the reduced mass the stretch of a bond to one of its atoms is too low, by up to about half where that atom is much the lighter. The layer is held still too, so the stretch of a heavy atom's bond to one of its light atoms can be several times too low. The layer's copies are spectators, and whatever the equation names is added to them. Every structure has that same count, which stay whole on the slab but are arranged anew, and its energy is taken against the layer alone, as its own search arranged it, which needn't be the lowest way. What is added can squeeze the spectators into the rest of a small cell, which can cost more than on a wide face at this coverage. Only a metal atom that is added, bare or in a complex, may bond to spectators, and not if one of its ligands is their like. Any other bond to one counts as another species, and so as another step. Whether such a layer would form, or last at a process's temperature, isn't tested here.", "the_layer_alone_in_rev-vdW-DF2": {"copies_by_their_bonds": {"C to 1 Mo (×3); C to 2 Mo (×2); C to 3 Mo": 2}}, "known_errors": ["Against 9 binding energies of H, O and small molecules on Ru, Rh and Ir, derived from measurements, the mean absolute error was 0.33 eV (29% of the mean size) in rev-vdW-DF2, 0.49 (43%) in r²SCAN+rVV10, 0.33 (29%) in optB88-vdW and 0.29 (25%) in RPBE. In rev-vdW-DF2, all of them were too strong. RPBE's error is mostly that of NH₃ and two alkanes, which it binds too weakly or not at all. In rev-vdW-DF2, 7 differences between them of over 0.2 eV (0.61 on average) were 25% off, and 100% had the right sign. So rev-vdW-DF2 missed our pass mark (0.2 eV and 25%, with differences under 50% off and 85% right in sign). Trends between faces are barely tested. No measured case had a halogen, a precursor or a large ligand, or was on Mo or a compound.", "That check is of clean faces. Among spectators only two values were checked, water's binding among O on Ru and CO's barrier to burning among O on Rh (with 0.44 of a layer, against the measured 0.5), and the mean absolute error was 0.18 eV (20% of the mean size) in rev-vdW-DF2, 0.33 (37%) in r²SCAN+rVV10, 0.18 (21%) in optB88-vdW and 0.27 (30%) in RPBE. These are too few for a pass.", "A lower arrangement may exist. A fragment that is no step's reactant has seldom had such a start.", "Of 161 random states and tops on covered faces, a search twice as long from another seed found one lower by over 0.1 eV for 29 (18%), by 1.12 eV at most, and only a higher one for 25. It found one for 1 of the 2 that had none.", "In 14 random cases with no spin in the narrower cells, VASP's r²SCAN+rVV10 gave the saddles' heights over their two ends within 0.008 eV of this program's on average (1.0% of their mean size), and 0.04 eV at worst."], "search": "The learned potential PET-MAD relaxed 73 starts, and then 48 changes to the lowest. Another learned potential relaxed the lowest again. DFT relaxed 4 of the proposed structures.", "reaction": "(CH3)2NNH2(g) → (CH3)2NNH2*", "its_energy_eV": {"covered": {"rev-vdW-DF2": -1.53, "r²SCAN+rVV10": -1.69, "optB88-vdW": -1.57, "RPBE": -0.37, "range": "1.32 eV, 102% of their mean size (0.16 eV without RPBE)", "signs": "agree"}, "clean": {"rev-vdW-DF2": -1.78, "r²SCAN+rVV10": -1.97, "optB88-vdW": -1.8, "RPBE": -0.61}}, "rise_from_the_clean_face_eV": {"rev-vdW-DF2": 0.25, "r²SCAN+rVV10": 0.28, "optB88-vdW": 0.23, "RPBE": 0.24, "range": "0.05 eV, 20% of their mean size (0.05 eV without RPBE)", "signs": "agree"}, "in_rev-vdW-DF2": {"bonded": "N to 1 Mo (×2)", "bonded_on_the_clean_face": "N to 1 Mo (×2)", "bonds_to_the_slab_Å": {"N5–Mo(s)": [2.38], "N10–Mo(s)": [2.3]}, "own_bonds_Å": {"C1–N5": 1.48, "N5–C6": 1.48, "N5–N10": 1.48}, "bader_charge_e": -0.02, "bader_charges_e": {"C1": 0.27, "N5": -0.68, "C6": 0.27, "N10": -0.74}, "work_function_eV": {"the_layer_alone": 3.99, "with_it": 3.32}, "wavenumbers_cm-1": "69 105 111 180 198 271 300 354 393 425 489 520 763 908 973 1046 1070 1086 1160 1189 1275 1362 1383 1404 1412 1427 1443 1528 2846 2882 2903 2968 3025 3036 3198 3281", "to_the_nearest_spectators_Å": ["H4–H(l) 2.45", "H8–H(l) 2.82"], "structure_Å": "C1 0.00 0.00 3.14; H2 -0.91 -0.41 2.69; H3 0.16 -0.42 4.15; H4 -0.09 1.09 3.19; N5 1.15 -0.31 2.26; C6 2.38 0.21 2.89; H7 2.48 -0.17 3.93; H8 3.26 -0.12 2.31; H9 2.34 1.31 2.89; N10 1.31 -1.77 2.12; H11 1.92 -2.13 2.87; H12 0.38 -2.20 2.26; Mo(s) 0.86 0.27 -0.03; Mo(s) 1.83 -2.33 -0.04; H(l) -2.11 2.39 2.67; H(l) 4.79 -2.47 2.13"}, "notes": ["Some of the clean face's values are from a cell of another width."], "run_times": ["a search for a fragment's layers with the learned potential PET-MAD (175 atoms): 1,630 s on 16 vCPUs (AMD EPYC).", "anneals by molecular dynamics, and relaxations with a learned potential, and not DFT (130 atoms): 56 s on one shared H100.", "relaxations with a learned potential, and not DFT, 2 runs (130 to 142 atoms): 2 s each on one shared H100.", "rev-vdW-DF2 relaxation of a slab in our DFT code, 8 runs (130 to 142 atoms): 280 to 941 s each on 16 vCPUs (AMD EPYC, Intel Xeon).", "rev-vdW-DF2 single point on a slab in our DFT code, with a search for lower electronic states, 3 runs (130 to 142 atoms): 67 to 858 s each on 16 vCPUs (AMD EPYC, Intel Xeon).", "a search for a fragment's poses with the learned potential PET-MAD (112 atoms): 461 s on 16 vCPUs (AMD EPYC).", "a search for a fragment's poses among spectators with the learned potential PET-MAD (142 atoms): 775 s on 16 vCPUs (Intel Xeon).", "r²SCAN+rVV10 single point on a slab in our DFT code, with a search for lower electronic states, 2 runs (130 to 142 atoms): 367 to 523 s each on 16 vCPUs (AMD EPYC, Intel Xeon).", "optB88-vdW single point on a slab in our DFT code, with a search for lower electronic states, 2 runs (130 to 142 atoms): 108 to 110 s each on 16 vCPUs (AMD EPYC).", "RPBE single point on a slab in our DFT code, with a search for lower electronic states, 2 runs (130 to 142 atoms): 120 to 395 s each on 16 vCPUs (Intel Xeon).", "rev-vdW-DF2 force constants of an adsorbate by finite differences in our DFT code, 2 runs (142 atoms): 1,361 to 1,773 s each on 16 vCPUs (AMD EPYC, Intel Xeon)."]}